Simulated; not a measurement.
{"formula": "Sr2Ag4Sb3As", "space_group": "P-4m2", "property": "Bader charges", "method": {"name": "r²SCAN+rVV10, with Bader's analysis of the density", "program": "our DFT code", "known_error": "In our tests on over 100 crystals, our DFT code's and VASP's mean charges of an element differed by 0.01 e in the median, and by about 0.3 e at most, in perchlorates, where our DFT code's match a calculation with all the electrons."}, "notes": ["Sites are numbered by element in the order of the structure's list, and are given only where an element's atoms differ by 0.05 e or more.", "A Bader charge is not an oxidation state: in a salt it's usually smaller, and in an alloy it also counts how the atoms share the space.", "Our own script averages the atoms' charges, and gives any maximum of the density on a bond between two like atoms of a non-metal or metalloid to those atoms.", "Electrons between the atoms, as in an electride, count as an atom's unless the density has a maximum there.", "The values leave out spin–orbit coupling."], "values": {"mean_charges_e": {"Sr": 1.45, "Ag": -0.23, "Sb": -0.49, "As": -0.54}, "charges_of_unlike_sites_e": {"Ag1": -0.14, "Ag2": -0.14, "Ag3": -0.31, "Sb1": -0.17, "Sb2": -0.65}, "mean_basin_volumes_Å3": {"Sr": 20.5, "Ag": 22.2, "Sb": 30.6, "As": 25.7}}, "structure": {"cell": {"a": 4.596, "c": 11.722}, "sites": [["Sr", "2g", 0, 0.5, 0.2507], ["Ag", "1a", 0, 0, 0], ["Ag", "1b", 0.5, 0.5, 0], ["Ag", "2g", 0, 0.5, 0.6321], ["Sb", "1c", 0.5, 0.5, 0.5], ["Sb", "2g", 0, 0.5, 0.8603], ["As", "1d", 0, 0, 0.5]], "relaxed_in": "r²SCAN+rVV10", "starting_structure": "a calculated one from the Alexandria database"}, "ground_state": {"method": "r²SCAN+rVV10", "program": "our DFT code", "energy_above_hull_meV_per_atom": 54, "magnetic_order": "none"}, "run_times": {"this_property": ["Our DFT code, r²SCAN+rVV10 single point with Bader charges (10 atoms, 384 k-points): 40 s on 4 vCPUs (AMD EPYC)."]}}